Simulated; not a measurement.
{"formula": "ScMgRuPd", "space_group": "P4mm", "property": "plasma frequency and Fermi velocity", "method": {"name": "r²SCAN", "program": "The DFT code and BoltzTraP2 26.3.1", "known_error": "In our tests on 28 metals, its plasma frequencies missed the measured ones by 13% in the median and were mostly too high, most of all in the magnets Fe and FeSn, at 1.7 and 2.6 times the measured."}, "notes": ["BoltzTraP2 interpolated the bands from 288 irreducible k-points. The sums over the Fermi surface are at 300 K, without spin–orbit coupling. The plasma frequency is Drude's, unscreened. All electrons are taken to have one mean free path λ, which isn't calculated. Correlations that make electrons heavier are left out."], "values": {"plasma_frequency_eV": 4.57, "rms_fermi_velocity_1e5_m_per_s": 5.31, "resistivity_times_mean_free_path_1e-16_ohm_m2": 14.1, "lowest_plasma_frequency_eV": 4.06, "highest_plasma_frequency_eV": 5.44, "resistivity_times_mean_free_path_along_best_axis_1e-16_ohm_m2": 10.8, "resistivity_times_mean_free_path_along_worst_axis_1e-16_ohm_m2": 16.6}, "structure": {"cell": {"a": 3.219, "c": 6.237}, "sites": [["Sc", "1a", 0, 0, 0], ["Mg", "1a", 0, 0, 0.4767], ["Ru", "1b", 0.5, 0.5, 0.232], ["Pd", "1b", 0.5, 0.5, 0.7253]], "relaxed_in": "r²SCAN", "starting_structure": "a calculated one from the Alexandria database"}, "ground_state": {"method": "r²SCAN", "program": "dft", "energy_above_hull_meV_per_atom": 70, "magnetic_order": "none"}, "notes_on_the_results": {"notes": ["The plasma frequency is 4.06 eV in the ab plane and 5.44 along c, with a root mean square of 4.57. On their own k-mesh, these sums have 0.46 states per eV and atom at the Fermi level.", "The resistivity times λ is 16.6 × 10⁻¹⁶ Ω m² in the ab plane and 10.8 along c, with a harmonic mean of 14.1."]}, "run_times": {"this_property": ["r²SCAN single point with band energies, 3 runs (4 atoms, 648 k-points): from 7 s (bands at 126 k-points) to 16 s (bands at 320 k-points) on 4 vCPUs, summing to 31 s.", "BoltzTraP2, band interpolation and Boltzmann transport, 2 runs (4 atoms, 5 bands): 10 s (126 irreducible k-points) and 18 s (288 irreducible k-points) on 4 vCPUs.", "Together these used 3.9 vCPU-minutes."]}}